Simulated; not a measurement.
{"formula": "Ti3Ni2Pt", "space_group": "P2/m", "property": "magnetic moments under pressure", "method": {"name": "r²SCAN, from cells of slightly less and more volume with the shape and atoms relaxed, at 0 K", "program": "dft", "known_error": "In our tests of r²SCAN on three strongly magnetic metals, the net moment's fall with pressure was within 12% of the measured one in two of them, but three times too small in YFe₂, and in 29 crystals whose d ln m/d ln V was 1 or more, another meta-GGA found no magnetic order in half, and typically differed by a factor of two in the rest."}, "notes": ["The values leave out spin–orbit coupling.", "The remaining notes are on the crystal's structure and ground state.", "r²SCAN can give a metal moments that are too large, or that the real one lacks, and can choose the wrong order."], "caution": "The crystal's structure or ground state is in some doubt; see the notes after the results.", "structure": {"cell": {"a": 4.652, "b": 2.78, "c": 6.782, "beta": 105.76}, "sites": [["Ti", "1a", 0, 0, 0], ["Ti", "2m", 0.2738, 0, 0.6446], ["Ni", "2n", 0.2548, 0.5, 0.3275], ["Pt", "1e", 0.5, 0.5, 0]], "relaxed_in": "r²SCAN", "starting_structure": "a calculated one from the Alexandria database"}, "values": {"log_moment_slope_with_log_volume": 1.9, "hydrostatic_bulk_modulus_GPa": 177}, "ground_state": {"method": "r²SCAN", "program": "dft", "energy_above_hull_meV_per_atom": 60, "magnetic_order": "ferromagnetic", "kind_of_order_is_decided_in_this_method": false}, "notes_on_the_results": {"notes": ["With 2% less and more volume (steps of 0.02 in ln V), and the shape and atoms relaxed, in the same magnetic order, the pressure changes by +3.70 and −3.38 GPa, which is a bulk modulus of 177 GPa. Each 1% of volume changes a by 0.33%, b by 0.35% and c by 0.33%, and the angles too.", "The integral of the spin density's size, which is 0.32 μB per atom, changes by −3.86% when squeezed and by +3.74% when stretched, so d ln m/d ln V is 1.90. The net moment changes by −0.060 and +0.057 μB per formula unit.", "The remaining notes are on the crystal's structure and ground state.", "The crystal's relaxation began in space group Cmmm with 6 atoms in the primitive cell, and didn't keep that symmetry.", "The magnetic order is undecided, since the lowest states are too close to rank with confidence."]}, "run_times": {"this_property": ["r²SCAN relaxation in a fixed cell, 9 runs (12 atoms, 520 k-points, spin-polarised): from 61 s (2 steps) to 2.4 min (4 steps) on 16 vCPUs (Intel Xeon), summing to 14 min."]}}